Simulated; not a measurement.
{"formula": "Ca4Bi6O13", "space_group": "Amm2", "property": "surface energy and band edges", "of": {"face": "(1 2 0)", "termination": "3 O, with Ca at 0.67 Å beneath it as cut"}, "method": {"name": "r²SCAN on a slab, with HSE06 for the band edges that are marked so", "program": "dft", "known_error": "In our tests on ten faces, ionisation energies were on average 0.4 eV off in HSE06 and 0.8 in r²SCAN, and up to 1.1 and 1.7 too low (MgO), and seven faces' affinities 0.3 and 0.4 eV off on average, and up to 0.9 and 1.2; the surface energy is untested."}, "notes": ["The cut breaks 8.9 Ca–O (2.39 to 2.50 Å) and 5.9 Bi–O (2.22 to 2.41 Å) bonds per nm², for the two new faces together.", "The slab is bare and stoichiometric. A learned potential (PET-OMat) chose its cut and starting positions, from which r²SCAN relaxed it, with its middle held. A reconstruction may have been missed.", "The remaining notes are on the crystal's structure and ground state.", "With spin–orbit coupling a gap in r²SCAN is usually too narrow, so it needn't be nearer the real one than the gap without."], "caution": "Some of these results are doubtful; see the notes after them.", "values": {"surface_energy_J_per_m2": 0.66, "ionisation_energy_eV": 5.45, "electron_affinity_eV": 3.18, "ionisation_energy_hse06_eV": 5.95, "electron_affinity_hse06_eV": 3.05, "gap_at_face_eV": 2.27, "tensile_surface_stress_averaged_over_directions_N_per_m": -0.3, "outer_atoms_move_out_from_slab_middle_A": {"O": {"least": -0.39, "greatest": -0.18}}}, "structure": {"cell": {"a": 7.229, "b": 17.473, "c": 5.935}, "sites": [["Ca", "8f", 0.2469, 0.2147, 0], ["Bi", "4c", 0.2723, 0, 0.0707], ["Bi", "4d", 0, 0.1118, 0.5495], ["Bi", "4e", 0.5, 0.1136, 0.558], ["O", "2a", 0, 0, 0.168], ["O", "4d", 0, 0.217, 0.7156], ["O", "4e", 0.5, 0.2203, 0.706], ["O", "8f", 0.2433, 0.1536, 0.3559], ["O", "8f", 0.267, 0.0895, 0.8401]], "relaxed_in": "r²SCAN", "starting_structure": "a calculated one from the Materials Project", "slab": {"atoms": 69, "thickness_A": 16.7, "surface_cell": {"a": 5.93, "b": 11.72, "gamma": 104.7}}}, "ground_state": {"method": "r²SCAN", "program": "dft", "energy_above_hull_meV_per_atom": 4, "magnetic_order": "none"}, "notes_on_the_results": {"notes": ["The surface stress isn't converged with thickness: a thinner slab gives -0.6 N/m.", "The values leave out spin–orbit coupling, which takes the crystal's gap from 2.27 to 2.15 eV, and can move both band edges.", "The remaining notes are on the crystal's structure and ground state.", "The crystal's relaxation began in space group Pm with 23 atoms in the primitive cell, and ended within 0.03 Å of the higher symmetry of space group Amm2.", "Without spin–orbit coupling, a wide gap in r²SCAN of an oxide of Bi is typically within about 10% of the measured edge of absorption."]}, "run_times": {"this_property": ["The learned potential PET-OMat, first guess at the structure, which DFT may not use (23 atoms): 9 s on 4 vCPUs (AMD EPYC).", "The learned potential PET-OMat, screening and relaxations of candidate slabs, 4 runs: from 2.4 min (at most 128 atoms, 1 face) to 10 min (at most 128 atoms, 13 faces) on 16 vCPUs (AMD EPYC), summing to 19 min.", "r²SCAN relaxation in a fixed cell, 5 runs (6 k-points, cell with vacuum): from 35 s (46 atoms, 8 steps) to 83 s (92 atoms, 7 steps) on 16 vCPUs (AMD EPYC), summing to 4.5 min.", "r²SCAN single point, 7 runs: from 18 s (46 atoms, 24 k-points) to 61 s (92 atoms, 8 k-points, cell with vacuum) on 16 vCPUs (AMD EPYC), summing to 3.9 min.", "r²SCAN single point, 2 runs (23 atoms): 29 s (40 k-points) and 33 s (48 k-points) on 4 vCPUs (AMD EPYC).", "r²SCAN single point with band energies, 2 runs (69 atoms, bands at 22 k-points, cell with vacuum): 1.7 min (8 k-points) and 1.8 min (12 k-points) on 16 vCPUs (AMD EPYC).", "r²SCAN single point with band energies (23 atoms, 24 k-points, bands at 1 k-point): 15 s on 4 vCPUs (AMD EPYC).", "HSE06 single point with band energies (23 atoms, 24 k-points, bands at 2 k-points): 47 s on 16 vCPUs (AMD EPYC).", "HSE06 single point (46 atoms, 6 k-points, cell with vacuum): 1.8 min on 16 vCPUs (AMD EPYC).", "Together these used 9.1 vCPU-hours.", "These runs were for 3 cuts of its faces together."]}}